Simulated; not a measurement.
{"formula": "Cs3VOF5", "space_group": "I4mm", "property": "electric field gradients and quadrupole couplings", "method": {"name": "r²SCAN+U (U = 1 eV on V)", "program": "dft", "known_error": "In our tests on 74 crystals, none a known magnet or with a U, 83 quadrupole couplings lay typically 10% from the measured ones, but small ones can be far off, and in four salts with nearly degenerate d orbitals Fe's Mössbauer splittings were mostly 1.6 to 3 times too large."}, "notes": ["The gradients are for atoms at rest. Vzz is the tensor's principal value of largest size. A coupling is the size of eQVzz/h, for the isotope's tabulated quadrupole moment Q (Stone, IAEA, INDC(NDS)-0833, 2021). A site's number counts its element's sites in the structure's order.", "The gradients are those of the magnetic state, whose order, uneven filling of the orbitals or slight distortion can give a site a gradient or an asymmetry that the structure's symmetry forbids. Where it makes a site's atoms differ, the largest is given. An NQR line leaves out the hyperfine field of that order, which would split it.", "The remaining notes are on the crystal's structure and ground state.", "In our tests on five chlorides and bromides, the gap in r²SCAN with a U was up to 1.5 eV too narrow. We have tested no fluoride, whose gap may be several eV too narrow.", "r²SCAN+U can choose the wrong magnetic order, or give one to a crystal that really has none.", "A U can give moments to a compound with one d electron that really has none, as it does the metal SrVO₃, and VO₂, whose ions really pair."], "caution": "The crystal's structure or ground state is in some doubt; see the notes after the results.", "structure": {"cell": {"a": 6.681, "c": 9.385}, "sites": [["Cs", "2a", 0, 0, 0], ["Cs", "4b", 0, 0.5, 0.2464], ["V", "2a", 0, 0, 0.4895], ["O", "2a", 0, 0, 0.3141], ["F", "2a", 0, 0, 0.7049], ["F", "8c", 0.204, 0.204, 0.5135]], "relaxed_in": "r²SCAN+U (U = 1 eV on V)", "starting_structure": "a calculated one from the Open Quantum Materials Database"}, "values": {"sites": {"Cs1": {"Vzz_1e21_V_per_m2": -0.9, "asymmetry": 0.0, "isotope": "133Cs", "quadrupole_coupling_size_MHz": 0.074, "highest_NQR_line_MHz": 0.016}, "Cs2": {"Vzz_1e21_V_per_m2": -1.5, "asymmetry": 0.16, "isotope": "133Cs", "quadrupole_coupling_size_MHz": 0.124, "highest_NQR_line_MHz": 0.027}, "V": {"Vzz_1e21_V_per_m2": 0.92, "asymmetry": 0.0, "Vzz_axis": "along c (towards a neighbouring O)", "isotope": "51V", "quadrupole_coupling_size_MHz": 1.15, "highest_NQR_line_MHz": 0.247}, "O": {"Vzz_1e21_V_per_m2": -2.58, "asymmetry": 0.0, "isotope": "17O", "quadrupole_coupling_size_MHz": 1.59, "highest_NQR_line_MHz": 0.478}, "F1": {"Vzz_1e21_V_per_m2": 3.1, "asymmetry": 0.0}, "F2": {"Vzz_1e21_V_per_m2": 6.29, "asymmetry": 0.05}}}, "ground_state": {"method": "r²SCAN+U", "program": "dft", "energy_above_hull_meV_per_atom": 0, "magnetic_order": "ferromagnetic", "kind_of_order_is_decided_in_this_method": false}, "notes_on_the_results": {"notes": ["By Löwdin's projections, V's d orbitals hold 3.09 electrons, and dxy + dx²−y² − (dxz + dyz)/2 − dz² is +0.36, with z along the axis of Vzz. These counts move charge from anions to cations, so they compare only between sites with like neighbours, and to about 0.03 electron. A positive imbalance makes Vzz more positive, but uneven p orbitals, which aren't counted, often outweigh it.", "The remaining notes are on the crystal's structure and ground state.", "The magnetic order is undecided, since the lowest states are too close to rank with confidence.", "The gap depends on the order: in r²SCAN+U and on the same k-points, another state, with opposed spins and no net moment, has a gap that is 0.08 eV wider.", "The electrons with a U may settle in several states, and this is the lowest that a search found in this cell."]}, "run_times": {"this_property": ["r²SCAN+U single point with electric field gradients (10 atoms, 192 k-points, spin-polarised): 22 s on 4 vCPUs (AMD EPYC).", "r²SCAN+U single point (10 atoms, 192 k-points, spin-polarised): 26 s on 4 vCPUs (AMD EPYC).", "Together these used 3.2 vCPU-minutes."]}}